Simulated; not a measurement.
{"formula": "Hg2O(NO3)", "space_group": "P2_1/c", "property": "orbital make-up of the electronic states", "method": {"name": "r²SCAN+rVV10, with Löwdin's projections of the states", "program": "our DFT code", "known_error": "In our tests on 61 crystals, our DFT code and VASP agreed within 0.05 eV on a centre and 1 point on a share nine times in ten, but another choice of orbitals often changes a share by 10 to 60% of itself, and typically moves a centre by 0.1 eV, or by 0.3 for an early metal's d and 0.7 for a metal's p."}, "notes": ["Our DFT code projects the states on free atoms' orbitals, made orthogonal by Löwdin's method, and our own script averages over energy, so counts and shares are approximate.", "A shell's centre is the mean energy of the middle 80% of its filled states, over all its element's atoms, and its marks are the means around their 10% and 90% points. Its count includes its share of the bonds, so a formally empty shell has one too.", "What a shell has below the lowest energy that is counted, as in the 2s bands of N, O and F, is left out, so its count can be short.", "Energies are from the valence-band top, and states are counted down to −12 eV, or −17 for Hg 5d. A shell may have gaps between its marks, so its centre is a mean and needn't be a level. Weight in a distant band can pull a mark far out, and the centre too.", "The shares of the highest filled and the lowest empty state are means over any states that are degenerate with them. Those within 0.3 eV can differ, since a flatter band nearby can outweigh that state.", "These states are calculated without spin–orbit coupling, which would split Hg 5d.", "The remaining notes are on the crystal's structure and ground state.", "The gap in r²SCAN+rVV10 is typically 20 to 30% too narrow, by our tests."], "caution": "Some of these results are doubtful; see the notes after them.", "structure": {"cell": {"a": 5.532, "b": 6.649, "c": 11.378, "beta": 101.06}, "sites": [["Hg", "4e", 0.0029, 0.1846, 0.2605], ["Hg", "4e", 0.3249, 0.5179, 0.5564], ["N", "4e", 0.4476, 0.0263, 0.6363], ["O", "4e", 0.0153, 0.5539, 0.6453], ["O", "4e", 0.2396, 0.1041, 0.6024], ["O", "4e", 0.3658, 0.5946, 0.8953], ["O", "4e", 0.4673, 0.6265, 0.2047]], "relaxed_in": "r²SCAN+rVV10", "starting_structure": "a calculated one from the Materials Project"}, "values": {"filled_shells": {"Hg 5d": {"electrons_per_atom": 9.8, "centre_eV": -5.41, "lower_mark_eV": -6.9, "upper_mark_eV": -3.8}, "N 2p": {"electrons_per_atom": 1.8, "centre_eV": -8.32, "lower_mark_eV": -8.9, "upper_mark_eV": -7.4}, "O 2p": {"electrons_per_atom": 4.7, "centre_eV": -3.61, "lower_mark_eV": -8.5, "upper_mark_eV": -0.9}}, "shares_within_0.3_eV_of_the_valence_band_top_percent": {"O 2p": 50, "Hg 5d": 4, "the rest": 46}, "shares_within_0.3_eV_of_the_conduction_band_bottom_percent": {"O 2p": 18, "Hg 5d": 5, "N 2p": 1, "the rest": 76}, "shares_of_the_highest_filled_state_percent": {"O 2p": 52, "Hg 5d": 5, "the rest": 43}, "shares_of_the_lowest_empty_state_percent": {"O 2p": 17, "Hg 5d": 5, "N 2p": 1, "the rest": 78}}, "ground_state": {"method": "r²SCAN+rVV10", "program": "our DFT code", "energy_above_hull_meV_per_atom": 0, "magnetic_order": "none"}, "notes_on_the_results": {"notes": ["The rest of the states lies in shells that aren't named, such as most elements' outer s, or in no orbital, as between the atoms. At the valence-band top and conduction-band bottom it is so large that the named shells are a poor description. Most metals' empty p shells aren't projected on, so their neighbours' counts and shares take in part of that weight."]}, "run_times": {"this_property": ["Our DFT code, r²SCAN+rVV10 single point with density of states (28 atoms, 60 k-points, 450-point k-mesh for the density of states): 60 s on 16 vCPUs (AMD EPYC)."]}}